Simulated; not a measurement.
{"material": "amorphous Hf₅₁La₃₇Zr₁₂ oxynitride with 46% N", "family": "amorphous high-κ oxides", "design": {"base": "Hf", "second": "Zr", "second_percent": 12, "third": "La", "third_percent": 37, "fourth": null, "fourth_percent": 0, "nitrogen": 46}, "nominal_atomic_percent": {"Hf": 20.6, "La": 14.95, "N": 27.42, "O": 32.19, "Zr": 4.85}, "method": "One cell of this glass, which learned potentials quenched from the melt and DFT then relaxed. One cell's values scatter about the glass's. Springs kept the hot anions from pairing. So fast a quench leaves more disorder than a real glass has, and the composition may really crystallise or unmix. VASP then calculated the cells in r²SCAN+rVV10 at one k-point, without spin. A cell counts as relaxed if no force is over 0.15 eV/Å. A learned potential proposes how the ions follow a strain or a field, and directions in which it slides are pinned. That can leave one cell's modulus a fifth too high. The moduli are Voigt's averages, an upper bound. Neighbours are counted within 1.32 times the cation's usual distance to its three nearest anions, and their means are over the cations. The mean bond length averages each kind of bond's median. The formation energy is from the elements' crystals and molecules, whose runs had their own cutoff and k-meshes, with no correction. The electrons' responses are plain r²SCAN's. The spectrum is of independent electrons on a finer mesh, with the empty bands raised by HSE06's shift. Tauc's line is fitted where α is 30,000 to 200,000 per cm, and no gap is given where it ends well below the cells' lowest transitions. The index is at 633 nm, from ε∞ in a finite field, with that spectrum's dispersion.", "check_against_measurements": {"summary": "Against measurements on dense films and bulk glasses of oxides and oxynitrides, this method's mean error, and its root-mean-square error in a change, were: density 1% low and 5% (45 cases); Young's modulus 18% low and 21% (29 cases); index 1% high and 3% (34 cases); dielectric constant κ 3% low and 37% (76 cases); Tauc gap 13% low and 23% (31 cases, and 1 with no value). Over amorphous materials of all sorts, they were 1% high and 2% for 50 bond lengths, and 1% high and 13% for 53 coordination numbers. No formation energy or thermal conductivity was compared.", "properties": {"density": {"bar": "met", "least_change_taken_as_resolved": "12%"}, "Young's modulus": {"bar": "missed, with an error in a change of 21% (23% among films), against a bar of 11% and 64% for predicting no change", "least_change_taken_as_resolved": "26%"}, "refractive index": {"bar": "missed, with an error in a change of 4.1% among films, against a bar of 3.5% and 19% for predicting no change", "least_change_taken_as_resolved": "7%"}, "dielectric constant κ": {"bar": "missed, with an error in a change of 37% (45% among films), against a bar of 15% and 90% for predicting no change", "least_change_taken_as_resolved": "57%"}, "Tauc gap": {"bar": "missed, with an error in a change of 23%, against a bar of 9% and 39% for predicting no change", "least_change_taken_as_resolved": "26%"}, "mean bond length": {"bar": "missed, with an error in a change of 2.7% among films, against a bar of 2% and 22% for predicting no change", "least_change_taken_as_resolved": "4%"}, "mean coordination number": {"bar": "missed, with an error in a change of 13% (15% among films), against a bar of 10% and 69% for predicting no change", "least_change_taken_as_resolved": "17%"}}}, "known_limit": "In the comparison with measurements, five of nine films with much La or Zr had a calculated κ of 1.6 to 1.8 times the measured one, though two of LaLuO₃ had a third too little. So a rise in κ that comes from adding either may not be real.", "atoms_in_the_cell": {"Hf": 22, "La": 15, "N": 29, "O": 33, "Zr": 5}, "density_g_per_cm3": 7.73, "youngs_modulus_gpa": 107.185, "mean_coordination": 5.714, "mean_bond_length_angstrom": 2.266, "formation_energy_ev_per_atom": -2.703, "static_dielectric_constant": 22.966, "refractive_index": 2.401, "tauc_gap_ev": 3.11, "bulk_modulus_gpa": 102.504, "shear_modulus_gpa": 40.425, "electronic_dielectric_constant": 5.4, "hse06_gap_between_levels_at_gamma_ev": 3.26, "failures": [], "structure_from_the_learned_potential": {"cubic_cell_side_angstrom": 11.678, "positions_angstrom": {"Hf": [[6.66, 9.53, 6.164], [3.047, 2.655, 1.852], [3.714, 3.034, 10.513], [3.168, 7.772, 6.754], [4.099, 4.872, 7.902], [10.508, 0.499, 9.956], [5.093, 1.722, 7.37], [0.368, 2.389, 0.249], [6.498, 6.584, 6.62], [6.614, 3.688, 2.035], [7.375, 0.614, 4.27], [5.797, 8.483, 3.352], [7.216, 4.09, 8.461], [9.822, 0.091, 6.474], [2.633, 8.091, 2.965], [0.438, 9.031, 8.917], [8.49, 9.438, 8.705], [1.808, 11.342, 2.58], [6.369, 3.342, 5.286], [9.244, 3.9, 11.031], [4.385, 9.995, 8.63], [3.902, 5.523, 4.337]], "La": [[1.402, 11.306, 6.965], [6.636, 1.197, 10.307], [8.81, 5.745, 4.289], [9.707, 1.947, 2.507], [4.236, 11.226, 4.765], [1.51, 5.568, 10.075], [4.149, 5.815, 0.768], [0.583, 5.084, 2.309], [9.134, 9.375, 3.75], [8.543, 10.507, 0.543], [8.2, 7.005, 0.634], [2.444, 2.474, 5.208], [4.734, 10.526, 0.854], [0.337, 5.562, 6.233], [0.223, 8.758, 0.672]], "N": [[1.956, 3.687, 0.296], [5.909, 5.716, 8.448], [0.997, 1.468, 1.956], [7.459, 2.575, 3.501], [2.636, 4.055, 3.313], [2.091, 7.11, 4.734], [2.189, 10.394, 0.746], [11.535, 10.468, 10.315], [7.604, 4.914, 6.194], [4.5, 9.511, 6.526], [4.559, 6.318, 6.122], [6.949, 8.306, 7.904], [6.533, 10.391, 4.251], [0.405, 7.561, 10.15], [9.681, 8.65, 1.649], [4.02, 9.595, 3.011], [4.45, 6.875, 2.954], [8.431, 5.34, 9.725], [11.037, 0.969, 7.908], [4.367, 3.551, 6.3], [5.748, 1.279, 5.337], [1.27, 8.767, 6.934], [2.415, 10.333, 8.996], [8.27, 10.586, 6.903], [11.32, 5.028, 8.459], [0.924, 9.404, 3.158], [5.228, 3.024, 9.097], [4.79, 3.39, 0.848], [7.167, 7.823, 4.952]], "O": [[8.657, 11.253, 9.794], [1.898, 6.97, 1.367], [0.758, 3.298, 6.479], [5.511, 4.4, 3.748], [10.508, 7.473, 4.924], [2.25, 3.353, 8.972], [3.649, 1.011, 10.94], [4.104, 7.88, 8.654], [5.515, 0.037, 8.494], [3.76, 5.156, 10.163], [10.154, 8.378, 8.383], [8.002, 8.498, 10.459], [10.704, 3.611, 1.143], [10.919, 4.732, 4.107], [10.995, 10.461, 5.564], [6.613, 0.053, 0.554], [10.184, 0.917, 0.272], [1.859, 0.133, 4.669], [5.268, 9.456, 10.368], [5.975, 6.699, 11.498], [3.272, 0.922, 6.874], [8.195, 2.7, 9.692], [0.883, 1.355, 10.203], [2.344, 5.962, 7.653], [10.775, 2.905, 10.183], [7.64, 5.412, 2.263], [9.195, 1.173, 5.009], [8.019, 3.054, 0.729], [7.032, 2.51, 7.159], [8.737, 11.502, 2.732], [10.353, 5.794, 11.404], [6.79, 8.87, 1.73], [3.61, 0.795, 2.57]], "Zr": [[0.317, 2.921, 8.441], [10.142, 6.432, 9.439], [5.957, 7.5, 9.654], [1.97, 11.382, 10.67], [0.408, 8.678, 5.034]]}}, "structure_relaxed_by_dft": {"cubic_cell_side_angstrom": 11.671, "positions_angstrom": {"Hf": [[6.66, 9.536, 6.16], [3.054, 2.656, 1.849], [3.721, 3.025, 10.503], [3.173, 7.773, 6.756], [4.082, 4.875, 7.907], [10.498, 0.513, 9.963], [5.091, 1.713, 7.373], [0.361, 2.378, 0.259], [6.475, 6.59, 6.616], [6.608, 3.694, 2.03], [7.399, 0.599, 4.296], [5.792, 8.473, 3.329], [7.224, 4.108, 8.443], [9.815, 0.123, 6.474], [2.631, 8.096, 2.944], [0.429, 9.033, 8.895], [8.485, 9.454, 8.689], [1.796, 11.339, 2.585], [6.358, 3.324, 5.28], [9.259, 3.909, 11.03], [4.389, 9.989, 8.625], [3.9, 5.519, 4.335]], "La": [[1.415, 11.309, 6.959], [6.666, 1.22, 10.289], [8.807, 5.713, 4.312], [9.697, 1.962, 2.521], [4.238, 11.223, 4.747], [1.494, 5.565, 10.071], [4.134, 5.797, 0.771], [0.575, 5.076, 2.306], [9.133, 9.344, 3.762], [8.515, 10.502, 0.56], [8.184, 6.998, 0.62], [2.455, 2.452, 5.188], [4.73, 10.553, 0.838], [0.364, 5.549, 6.21], [0.21, 8.728, 0.669]], "N": [[1.954, 3.684, 0.323], [5.909, 5.719, 8.454], [0.98, 1.446, 1.959], [7.439, 2.559, 3.49], [2.629, 4.061, 3.306], [2.089, 7.09, 4.726], [2.181, 10.365, 0.749], [11.538, 10.458, 10.306], [7.569, 4.902, 6.217], [4.508, 9.498, 6.517], [4.539, 6.291, 6.137], [6.95, 8.318, 7.888], [6.534, 10.374, 4.238], [0.382, 7.559, 10.133], [9.672, 8.632, 1.665], [4.027, 9.593, 2.994], [4.433, 6.875, 2.944], [8.408, 5.37, 9.744], [11.033, 0.967, 7.915], [4.334, 3.544, 6.292], [5.759, 1.278, 5.339], [1.277, 8.779, 6.913], [2.419, 10.311, 8.99], [8.248, 10.628, 6.892], [11.284, 5.011, 8.445], [0.92, 9.378, 3.151], [5.238, 3.029, 9.09], [4.779, 3.389, 0.846], [7.169, 7.809, 4.941]], "O": [[8.663, 11.245, 9.799], [1.886, 6.963, 1.354], [0.783, 3.272, 6.472], [5.521, 4.409, 3.74], [10.504, 7.427, 4.966], [2.255, 3.351, 8.967], [3.646, 1.001, 10.96], [4.112, 7.878, 8.642], [5.526, 0.035, 8.495], [3.756, 5.142, 10.151], [10.142, 8.386, 8.35], [8.01, 8.495, 10.427], [10.694, 3.625, 1.127], [10.908, 4.702, 4.098], [10.967, 10.452, 5.572], [6.618, 0.099, 0.569], [10.173, 0.927, 0.278], [1.849, 0.091, 4.663], [5.252, 9.454, 10.377], [5.963, 6.685, 11.498], [3.304, 0.884, 6.842], [8.225, 2.724, 9.674], [0.886, 1.357, 10.202], [2.334, 5.983, 7.674], [10.779, 2.896, 10.18], [7.666, 5.41, 2.271], [9.223, 1.213, 4.997], [8.005, 3.078, 0.716], [7.021, 2.504, 7.154], [8.749, 11.485, 2.756], [10.35, 5.806, 11.391], [6.769, 8.879, 1.702], [3.583, 0.798, 2.589]], "Zr": [[0.317, 2.91, 8.43], [10.119, 6.441, 9.412], [5.975, 7.491, 9.649], [1.949, 11.354, 10.665], [0.4, 8.666, 5.032]]}}, "run_times": ["melt and quench on the learned potential PET-MAD-S 1.6 (with VASP's single points, to correct its pressure), 6 runs (99 to 104 atoms): 5,124 to 7,078 s each on 4 vCPUs (Intel Xeon).", "r²SCAN+rVV10 relaxation in VASP, 6 runs (99 to 104 atoms): 610 to 1,912 s each on 16 vCPUs (AMD EPYC, Intel Xeon).", "r²SCAN response to a field in VASP, 4 runs (99 to 104 atoms): 1,983 to 2,763 s each on 16 vCPUs (AMD EPYC, Intel Xeon).", "r²SCAN+rVV10 force constants in VASP, 4 runs (99 to 104 atoms): 779 to 1,588 s each on 16 vCPUs (AMD EPYC).", "r²SCAN+rVV10 elastic constants in VASP, 6 runs (99 to 104 atoms): 1,811 to 3,402 s each on 16 vCPUs (AMD EPYC, Intel Xeon).", "HSE06 levels in VASP, 4 runs (99 to 104 atoms): 363 to 611 s each on 16 vCPUs (AMD EPYC, Intel Xeon).", "r²SCAN optical spectrum in VASP, 4 runs (99 to 104 atoms): 866 to 1,705 s each on 16 vCPUs (AMD EPYC)."]}